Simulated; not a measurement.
{"formula": "Cs3ScBi2", "space_group": "Ibam", "property": "refractive index and optical absorption", "method": {"name": "r²SCAN with spin–orbit coupling, by independent particles, with the shift that would give HSE06's gap without the coupling, and without excitons, local fields or phonons", "program": "dft", "known_error": "In our tests it missed 15 measured gaps of compounds of Tl, Pb or Bi by 0.4 eV on average, mostly too low, and eight refractive indices were 4% too high."}, "notes": ["Each transition is smeared by 0.1 eV, which limits how well an onset is placed.", "The remaining notes are on the crystal's structure and ground state.", "The ground state's two gaps alone don't show whether spin–orbit coupling has inverted the bands.", "Without spin–orbit coupling, the gap in r²SCAN+rVV10 of a compound of Pb, Bi or Po can be far wider than the real one, as it is in PbTe and Bi₂Te₃.", "With spin–orbit coupling a gap in r²SCAN+rVV10 is usually too narrow, unless the bands are inverted, so it needn't be nearer the real one than the gap without."], "values": {"refractive_index_at_long_wavelengths": 2.7, "electronic_permittivity": 7.27, "refractive_index_at_589_nm": 2.86, "refractive_index_at_589_nm_by_polarisation": {"along a": 3.0, "along b": 2.78, "along c": 2.82}, "birefringence_at_long_wavelengths": 0.232, "birefringence_at_589_nm": 0.216, "abbe_number": null, "onset_of_direct_absorption_at_1_per_μm_eV": 1.21, "onset_above_band_gap_eV": 0.45, "onset_of_direct_absorption_at_10_per_μm_eV": 1.62, "direct_absorption_at_589_nm_per_μm": 21, "efficiency_of_an_ideal_solar_cell_0.5_μm_thick_by_direct_absorption_percent": 17.6}, "structure": {"cell": {"a": 9.112, "b": 16.795, "c": 7.61}, "sites": [["Cs", "4a", 0, 0, 0.25], ["Cs", "8j", 0.2248, 0.321, 0], ["Sc", "4b", 0.5, 0, 0.25], ["Bi", "8j", 0.1791, 0.5932, 0]], "relaxed_in": "r²SCAN+rVV10", "starting_structure": "a guess, made by putting other elements into another crystal's structure, and relaxing or resizing it with learned potentials"}, "ground_state": {"method": "r²SCAN+rVV10", "program": "dft", "energy_above_hull_meV_per_atom": 0, "magnetic_order": "none"}, "notes_on_the_results": {"notes": ["Every transition is moved up by 0.13 eV, which without the coupling would make the least direct gap 0.93 eV, as in HSE06. The coupling narrows r²SCAN's least direct gap by 0.17 eV, to 0.62 eV, which the shift makes 0.76 eV. It narrows r²SCAN's band gap by 0.17 eV, and the same change turns the 0.93 eV in HSE06 into 0.76 eV.", "Direct absorption that is under 1 per μm, but can still matter in a thick piece, begins at the least direct gap of 0.76 eV.", "Some polarisation reaches 1 per μm at 1.14 eV, and at 1.37 eV all of them do, a spread of 0.23 eV. By axis, it is first reached at 1.35 eV along a, 1.37 eV along b and 1.14 eV along c.", "Up to 8 eV, the mean ε₂, smoothed by 0.1 eV, has peaks of 7.3 at 2.5 eV and 6.5 at 4.2 eV.", "Light of 589 nm lies above the direct gap, so the index there is the real part of a complex one, which we haven't tested and which can change fast with the wavelength. The mean index doesn't rise from 656 nm to 486, where it is 3.02 and 2.74, so it has no Abbe number.", "Sunlight (AM1.5G) offers 57.2 mA/cm² above the band gap of 0.76 eV, of which a film 500 nm thick on a mirror, with no reflection at its front, absorbs 40.7. With only the radiative loss of a perfect absorber with that gap, a film's efficiency would be 17.6%.", "Without the coupling, by the same functional and shift, absorption would reach 1 per μm at 1.39 eV, which is 0.46 eV above its band gap of 0.93 eV; the spread between polarisations would be 0.30 eV; at 589 nm the absorption would be 25 per μm and the index 3.32; a film's efficiency would be 19.7%."]}, "run_times": {"this_property": ["r²SCAN single point, 2 runs (12 atoms): 14 s (16 k-points) and 30 s (75 k-points) on 4 vCPUs (Intel Xeon).", "r²SCAN single point with band energies (12 atoms, 48 k-points, bands at 62 k-points): 13 s on 16 vCPUs (Intel Xeon).", "r²SCAN single point with band energies (12 atoms, 48 k-points, bands at 4 k-points): 26 s on 4 vCPUs (Intel Xeon).", "HSE06 single point with band energies (12 atoms, 32 k-points, bands at 1 k-point): 20 s on 32 vCPUs (AMD EPYC).", "r²SCAN+SOC single point with band energies (12 atoms, 32 k-points, with a search for the band edges over many further k-points): 26 s on 16 vCPUs (AMD EPYC).", "r²SCAN+SOC ground state and band symmetries (12 atoms, 4×4×4 k-mesh): 1.9 min on 16 vCPUs (AMD EPYC).", "r²SCAN+SOC single point with independent-particle optics (12 atoms, 75 k-points, 600-point k-mesh for the optics, 346 bands): 9.1 min on 16 vCPUs (AMD EPYC).", "r²SCAN single point with independent-particle optics (12 atoms, 75 k-points, 600-point k-mesh for the optics, 173 bands): 53 s on 16 vCPUs (AMD EPYC).", "r²SCAN single point with independent-particle optics (12 atoms, 72 k-points, 36-point k-mesh for the optics, 173 bands, k·p interpolation between the k-points): 3.2 min on 4 vCPUs (Intel Xeon).", "Together these used 3.8 vCPU-hours."]}}